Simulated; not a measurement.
{"formula": "K3Pr2PmO6", "space_group": "C2/m", "property": "relaxed structure and formation energy", "method": {"name": "r²SCAN", "program": "our DFT code", "known_error": "On compounds of trivalent lanthanides with 4f in the core in our tests, it missed measured volumes by 1.5% and five formation enthalpies by 0.1 eV per atom on average. Its competing phases and elements may have used any of our builds. Put on one zero, their energies agreed within 0.13 meV per atom in nine of ten, but about one magnetic run in fifty ended in another state."}, "notes": ["A learned potential took the relaxation's first steps, and DFT finished it. No distortion of lower symmetry was looked for, except any that an order of spins or orbitals brings, so the crystal may be unstable against one.", "The hull is built from a list of measured and predicted phases of these elements, in the same method. Most of those were relaxed by a learned potential and then loosely by DFT, which in a few left the potential's cell as it was.", "The density takes Pm's mass number as 145.", "A label such as K1 counts that element's sites, in the structure's order.", "Our list of phases has no other structure of this formula, so none was compared.", "Pr and Pm are calculated as trivalent, with their 4f electrons held in the core, so those moments and levels are left out. Their PAW files are pslibrary's, regenerated with an added f projector that was set by agreement with VASP.", "Holding 4f in the core leaves false steps in formation energy from one lanthanide to the next. In our tests against measurement, and relative to La₂O₃, the sesquioxides in plain r²SCAN are bound too weakly by 0.4 eV for each Pr, 0.25 for Nd and 0.1 for Sm, and too strongly by up to 0.1 for Tb to Er and 0.2 for Tm. Gd's and Lu's, with 4f in the valence, are 0.15 and 0.2 too weak on that scale. The steps are smaller in alloys. The energy above the hull mostly cancels these steps. A frozen 4f shell overstates the lanthanides' contraction. In our r²SCAN tests against measured cells, insulators' volumes were typically 2% too large with Pr or Nd and 1 to 2% too small with Dy to Tm, against 0.5% too large with Y, La or Lu. Pr's filled 4f level can really lie above the anions' bands, and narrow the gap greatly. Pr₂O₃'s measured optical gap is 3.9 eV (quoted by Boust et al., arXiv:2110.00400), while in our test HSE06 gave 5.3 with Pr's 4f shell frozen.", "Promethium has no stable isotope, so this crystal is radioactive.", "The gap in r²SCAN is usually too narrow, unless a real 4f level lies inside it."], "values": {"formation_energy_eV_per_atom": -2.814, "energy_above_hull_meV_per_atom": 1, "band_gap_eV": 4.09, "gap_is_direct": false, "least_direct_gap_eV": 4.13, "density_g_per_cm3": 4.95, "volume_Å3_per_atom": 17.91, "magnetic_order_without_4f_moments": "none", "dimensions_of_bonding": 3, "is_polar": false, "nearest_neighbours_Å": {"Pm–O": 2.4, "Pr–O": 2.44, "K–O": 2.82}, "neighbours": {"K1": "6 O (4 at 2.83 and 2 at 2.86 Å) [KO₆ octahedron, angles 79 to 101°]", "K2": "6 O (2 at 2.82, 2 at 2.83 and 2 at 2.87 Å) [KO₆ octahedron, angles 79 to 101°]", "Pr": "6 O at 2.44 Å [PrO₆ octahedron, angles 82 to 97°]", "Pm": "6 O at 2.40 Å [PmO₆ octahedron, angles 83 to 97°]", "O1": "1 Pm at 2.40 Å, 2 Pr at 2.44 Å and 3 K (2 at 2.82 and 1 at 2.86 Å)", "O2": "1 Pm at 2.40 Å, 2 Pr at 2.44 Å and 3 K (2 at 2.83 and 1 at 2.87 Å)"}, "shortest_distances_of_other_pairs_Å": {"K–K": 3.61, "Pr–Pr": 3.64, "Pr–Pm": 3.64, "K–Pm": 3.76, "K–Pr": 3.76}, "lowest_mixture_of_other_formulas": [{"formula": "KPrO2", "space_group": "R-3m", "share_of_atoms": 0.667, "formation_energy_eV_per_atom": -2.785, "structure_is_from": "the Materials Project"}, {"formula": "KPmO2", "space_group": "R-3m", "share_of_atoms": 0.333, "formation_energy_eV_per_atom": -2.874, "structure_is_by_analogy": true}], "energy_above_that_mixture_meV_per_atom": 1}, "structure": {"cell": {"a": 6.302, "b": 10.917, "c": 6.59, "beta": 108.58}, "sites": [["K", "2a", 0, 0, 0], ["K", "4g", 0, 0.3347, 0], ["Pr", "4h", 0, 0.1667, 0.5], ["Pm", "2d", 0, 0.5, 0.5], ["O", "4i", 0.2359, 0, 0.6935], ["O", "8j", 0.2289, 0.3357, 0.6939]], "relaxed_in": "r²SCAN", "before_relaxation": {"source": "a calculated one from the Alexandria database", "space_group": "C2/m", "cell": {"a": 6.334, "b": 10.97, "c": 6.658, "beta": 108.49}, "sites": [["K", "2a", 0, 0, 0], ["K", "4g", 0, 0.3343, 0], ["Pr", "4h", 0, 0.1667, 0.5], ["Pm", "2d", 0, 0.5, 0.5], ["O", "4i", 0.2347, 0, 0.6913], ["O", "8j", 0.2284, 0.3355, 0.6916]]}}, "notes_on_the_results": {"notes": ["Through its 6 O, Pr shares edges with 3 Pr and 3 Pm. Through its 6 O, Pm shares edges with 6 Pr. That count leaves out K.", "The formation energy is relative to bcc K, double hcp Pr, double hcp Pm and O₂ molecules.", "No moments survive from a start with parallel spins.", "The band gap is indirect, from Γ to the zone-boundary point k = (0, 1, 0). The least direct gap lies at the zone-boundary point k = (0, 1, 0). Here k is in the reciprocal axes of the conventional cell."]}, "run_times": {"relaxation_and_ground_state": ["The learned potential PET-OMat, first guess at the structure, which DFT may not use (12 atoms): 7 s on 4 vCPUs (AMD EPYC).", "Our DFT code, r²SCAN single point, 2 runs (12 atoms): 20 s (45 k-points, spin-polarised) and 33 s (192 k-points) on 4 vCPUs (Intel Xeon).", "Our DFT code, r²SCAN relaxation (12 atoms, 45 k-points, 5 steps): 17 s on 4 vCPUs (Intel Xeon).", "Our DFT code, r²SCAN single point with band energies (12 atoms, 45 k-points, bands at 118 k-points): 17 s on 16 vCPUs (Intel Xeon).", "Our DFT code, r²SCAN single point with band energies, 2 runs (12 atoms, 45 k-points): 27 s (bands at 34 k-points) and 29 s (bands at 47 k-points) on 4 vCPUs (Intel Xeon).", "Together these used 13 vCPU-minutes."]}}